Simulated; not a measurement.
{"formula": "Ag2CdO4", "space_group": "I4_1/a", "property": "point defect", "of": {"defect": "interstitial H"}, "method": {"name": "r²SCAN supercell at one k-point, searched from several starting structures in PBEsol, corrected for its size, and set against HSE06's band edges", "program": "VASP 6.6.1, with our DFT code for the band edges and the permittivity, and pydefect 0.10.1 for the correction", "known_error": "This sort of defect wasn't checked systematically, but donors' levels deeper than 0.1 eV were 0.4 eV from measured ones on average, and anion vacancies' 0.6 eV; formation energies were 0.5 eV off for Schottky and Frenkel pairs, nearly all in halides, and a like calculation of neutral oxygen vacancies was 0.8 eV off."}, "notes": ["Charges from +1 to −1 were calculated, in a supercell of 70 atoms whose images lie 10.0 Å apart. There, at one mean-value k-point, away from Γ, VASP relaxed nine defect structures with PBEsol, and then, with r²SCAN, the best at each charge that the defect held. A relaxation stops, often at its first step in the second functional, once it is predicted to gain under 4 meV more in the first or 8 meV in the second, and that gain is counted. One that runs out of steps may have up to 50 meV left. The size correction (after Kumagai and Oba) uses a static permittivity of 11.9 to 16.8 by axis.", "Only its likeliest places were calculated, so a lower one may have been missed. Only the nearest neighbours are listed, so longer bonds may be left out.", "The remaining notes are on the crystal's structure and ground state.", "The gap of an oxide of Zn, Cd, In or tetravalent Sn in r²SCAN is often half the real one."], "caution": "Some of these results are doubtful; see the notes after them.", "values": {"host_band_gap_eV": 2.15, "stable_charges": [1, 0], "further_charges_may_be_stable": true, "transition_levels": [{"charges": "+1/0", "above_valence_band_eV": null, "below_conduction_band_eV": null}], "formation_energy_with_fermi_level_at_valence_band_top_eV": {"+1": -0.79, "0": null}, "formation_energy_with_fermi_level_in_mid_gap_eV": 0.29, "growth_for_these_energies": {"chemical_potentials_from_elements_at_0_K_eV": {"H": -1.57}, "in_equilibrium_with": ["solid AgO from the Materials Project", "solid CdO from the Materials Project", "solid Cd(OH)₂ from the Materials Project"]}, "unpaired_electrons": {"+1": 0, "0": 1}}, "structure": {"origin_choice": 2, "cell": {"a": 5.874, "c": 10.033}, "sites": [["Ag", "8c", 0, 0, 0], ["Cd", "4b", 0, 0.25, 0.625], ["O", "16f", 0.1541, 0.0503, 0.8245]], "relaxed_in": "r²SCAN", "starting_structure": "a guess, made by putting other elements into another crystal's structure, and relaxing or resizing it with learned potentials"}, "ground_state": {"method": "r²SCAN", "program": "our DFT code", "energy_above_hull_meV_per_atom": 0, "magnetic_order": "none"}, "notes_on_the_results": {"notes": ["Aligned by the mean electrostatic potential, HSE06's valence-band top lies 0.87 eV below r²SCAN's, and its conduction-band bottom 0.21 eV above r²SCAN's, whose gap is 1.08 eV with the supercell's settings. Unless it is said below, a deep level stays put while those edges move, so its depth changes by that edge's shift.", "It isn't known whether the defect can turn negative.", "At a charge of +1, it has 1 O at 0.99 Å. At a charge of 0 the defect has the localised electron. 33% of its orbital is on one Ag, with 38% in all on three O nearby. The Ag's 4 bonds to O, of 1.98 to 2.07 Å, lengthen by between 0.08 and 0.10 Å.", "By these energies the crystal can't form from O₂ at 1000 K and 1 bar (−1.10 eV for O), so the growth that needs the least of that gas is taken, whether or not it is the best. From H₂ gas at 1000 K and 1 bar, whatever else that would form, H⁺ costs −1.65 eV with the Fermi level at the valence-band top.", "The following capture's numbers are only for information, and aren't settled, since the energy of one of its two charges isn't. At a charge of 0 the defect can capture a hole from the valence-band top, which frees 1.70 eV. The atoms then move, by 1.5 amu^½ Å in mass-weighted distance, and give 0.29 eV to phonons, so the emission peaks at 1.41 eV. Of that relaxation, 0.06 eV is the correction for the cell's size, mostly for the ions' polarisation beyond it. The motion and its forces are only those within the cell. By the forces that set off that motion, the phonons' mean energy is 52 meV, and so the Huang–Rhys factor is 5.6. That makes the band 0.29 eV wide at half its height in the cold, and 0.33 eV at 300 K. The two states' parabolas cross 1.7 eV up, which is the classical barrier to capture without light. Any error in HSE06's gap passes into these energies.", "At a charge of 0 the electron is loosely trapped. In our tests such ones came out up to 1.1 eV deeper than in HSE06, so that charge's energy and levels aren't settled.", "These numbers aren't settled, and are only for information. With the Fermi level at the valence-band top, the formation energy came out at 0.91 eV at a charge of 0. A localised carrier's energy is from an orbital of the distorted cell without it, and moves with its band edge from r²SCAN to HSE06. Counted from the valence-band top, the runs put the level (+1/0) at 1.70 eV.", "Steam and hydrogen's other gaseous compounds are counted only as solids at 0 K, so in a crystal that hydrogen reduces easily the true formation energy is higher. With the Fermi level less than 0.79 eV above the valence-band top its energy is below zero, so it would form until it had pushed the Fermi level back."]}, "run_times": {"this_property": ["Our DFT code, r²SCAN single point (14 atoms, 4×4×4 k-mesh): 5 s on 4 vCPUs (AMD EPYC).", "Our DFT code, HSE06 single point with band energies (14 atoms, 5×5×5 k-mesh, bands at 2 k-points): 81 s on 16 vCPUs (AMD EPYC).", "Our DFT code, r²SCAN single point with band energies (14 atoms, 5×5×5 k-mesh, bands at 4 k-points): 9 s on 4 vCPUs (AMD EPYC).", "Our DFT code, r²SCAN DFPT Γ-point phonons, permittivity and Born charges with their ground state (14 atoms, 128 k-points, further k-points of its own for the field's response): 59 s on 16 vCPUs (AMD EPYC).", "pydefect, finite-size charge corrections, 16 runs: 2 to 4 s each on 4 vCPUs (AMD EPYC), summing to 41 s.", "Its runs, timed or not, include those on the perfect crystal, and any on an element, but not those behind its hull of competing phases."]}}